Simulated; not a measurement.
{"formula": "KIrCl6", "space_group": "C2/c", "property": "effective masses", "method": {"name": "r²SCAN+rVV10 without spin–orbit coupling or phonons, as the bare bands' conductivity masses, averaged over each edge's carriers at 300 K", "program": "The DFT code and BoltzTraP2 26.3.1"}, "notes": ["A carrier's mass is the harmonic mean over directions.", "The distance to the next band is the least at one k-point, among the states within 0.1 eV of the edge.", "Spin–orbit coupling on its heavy atoms can change the masses markedly.", "The moments are held in their order, which a real crystal may have lost at 300 K. Another order, even of nearly the same energy, can halve or double a heavy mass.", "Values are capped at 50 mₑ. A heavier mass is only rough, and the interpolation's noise can make it far too light.", "The remaining notes are on the crystal's structure and ground state.", "The ground state's band edges weren't searched for again with spin–orbit coupling, so its gap with that may be too wide. The ground state's two gaps alone don't show whether spin–orbit coupling has inverted the bands.", "Without a U, the gap in r²SCAN+rVV10 of a compound with moments on an open d shell can be several times too narrow.", "The magnetic orders were compared without spin–orbit coupling, which is strong on Ir, and can change which is lowest.", "r²SCAN+rVV10 can choose the wrong magnetic order, or give one to a crystal that really has none."], "caution": "Some of these results are doubtful; see the notes after them.", "structure": {"cell": {"a": 9.379, "b": 8.032, "c": 11.067, "beta": 97.95}, "sites": [["K", "4e", 0, 0.4943, 0.25], ["Ir", "4c", 0.25, 0.25, 0], ["Cl", "8f", 0.0244, 0.1739, 0.9154], ["Cl", "8f", 0.1792, 0.4753, 0.5151], ["Cl", "8f", 0.1921, 0.1896, 0.193]], "relaxed_in": "r²SCAN+rVV10", "starting_structure": "a calculated one from the Alexandria database"}, "values": {"electron_mass_mₑ": 10, "electron_masses_by_direction_mₑ": {"at 20° from c": 8.4, "along b": 9.9, "at 20° from the normal to the bc plane": 12}, "electron_density_of_states_mass_mₑ": 11, "effective_density_of_conduction_states_at_300_K_per_cm3": 8.7e+20, "distance_to_the_next_conduction_band_of_its_spin_eV": 0.0, "hole_mass_mₑ": 4.7, "hole_masses_by_direction_mₑ": {"along c": 2.2, "along b": 5.6, "normal to the bc plane": "over 50"}, "hole_density_of_states_mass_mₑ": 5.6, "effective_density_of_valence_states_at_300_K_per_cm3": 3.3e+20, "distance_to_the_next_valence_band_of_its_spin_eV": 0.04}, "ground_state": {"method": "r²SCAN+rVV10", "program": "dft", "energy_above_hull_meV_per_atom": 23, "magnetic_order": "antiferromagnetic"}, "notes_on_the_results": {"notes": ["Holes: 2.20 mₑ along c, 5.61 along b and 190 normal to the bc plane, with a harmonic mean of 4.70. Their density-of-states mass, with all bands and valleys, is 5.57 mₑ. At the edge's own wavevector, the next band of its spin lies 0.26 eV lower. Among the states within 0.1 eV of the edge, that vertical distance falls to about 0.04 eV.", "The gap of these bands, 0.21 eV, is well under HSE06's, 1.21, so their edges may be other states than the real ones, or have other shapes.", "The magnetic cell is twice as large as the crystal's primitive cell. That folds the bands, so the next band can be the same one, brought from another wavevector.", "The remaining notes are on the crystal's structure and ground state.", "By the formula's charges, its Ir has four 5d electrons, and in an octahedron spin–orbit coupling usually leaves such an ion with no moment (J = 0). So the real crystal may well have no moments on Ir, and no order of them. In our tests K₂OsBr₆ and Ba₂YIrO₆ kept their moments even with the coupling, though both are really non-magnetic (Warzanowski et al., doi:10.1103/PhysRevB.108.125120, 2023; and Hammerath et al., arXiv:1707.06027, 2017)."], "on_the_method": {"known_error": "We have no test on magnets or on bands as narrow as its electrons' and holes', whose masses depend strongly on the functional, and whose real carriers often hop as small polarons."}}, "run_times": {"this_property": ["r²SCAN+rVV10 single point with band energies, 8 runs (32 atoms, 120 k-points, spin-polarised): from 36 s (bands at 24 k-points) to 3.2 min (bands at 160 k-points) on 16 vCPUs, summing to 14 min.", "BoltzTraP2, band interpolation and Boltzmann transport (32 atoms, 20 bands, 438 irreducible k-points): 5 s on 4 vCPUs (Intel Xeon).", "Together these used 3.8 vCPU-hours."]}}